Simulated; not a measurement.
{"formula": "Zr6CO2", "space_group": "P-31m", "property": "relaxed structure and formation energy", "method": {"name": "r²SCAN", "program": "dft", "known_error": "On compounds other than oxides and halides in our tests, it missed measured formation enthalpies by 0.06 eV per atom and volumes by 1.6% on average. Its competing phases and elements may have used any of our builds. Put on one zero, their energies agreed within 0.13 meV per atom in nine of ten, but about one magnetic run in fifty ended in another state."}, "notes": ["A learned potential took the relaxation's first steps, and DFT finished it. No distortion of lower symmetry was looked for, except any that an order of spins or orbitals brings, so the crystal may be unstable against one.", "The hull is built from a list of measured and predicted phases of these elements, in the same method. Most of those were relaxed by a learned potential and then loosely by DFT, which in a few left the potential's cell as it was.", "In our tests the cohesive energies of 22 transition metals missed by 0.4 eV per atom on average, and a compound carries its elements' errors in proportion.", "The states at the Fermi level are averaged over about 0.1 eV.", "The formation energy is relative to ω-Zr (lower in r²SCAN than its usual form), graphite and O₂ molecules.", "Our list of phases has no other structure of this formula, so none was compared."], "values": {"formation_energy_eV_per_atom": -1.516, "energy_above_hull_meV_per_atom": 71, "cohesive_energy_eV_per_atom": 6.79, "band_gap_eV": 0.0, "states_at_fermi_level_per_eV_per_atom": 0.82, "unenhanced_sommerfeld_coefficient_mJ_per_K2_per_mol_of_atoms": 1.94, "density_g_per_cm3": 6.71, "volume_Å3_per_atom": 16.25, "magnetic_order": "none", "dimensions_of_bonding": 3, "is_polar": false, "nearest_neighbours_Å": {"Zr–C": 2.29, "Zr–O": 2.31}, "neighbours": {"Zr": "1 C at 2.29 Å, 2 O at 2.31 Å and 12 Zr (4 at 3.22, 4 at 3.25 and 4 at 3.30 Å)", "C": "6 Zr at 2.29 Å [CZr₆ octahedron]", "O": "6 Zr at 2.31 Å [OZr₆ octahedron]"}, "lowest_mixture_of_other_formulas": [{"formula": "Zr3O", "space_group": "R-3c", "share_of_atoms": 0.593, "formation_energy_eV_per_atom": -1.52, "structure_is_from": "the Materials Project"}, {"formula": "Zr6C3O2", "space_group": "C2/m", "share_of_atoms": 0.407, "formation_energy_eV_per_atom": -1.685, "structure_is_from": "Alexandria"}], "energy_above_that_mixture_meV_per_atom": 71}, "structure": {"cell": {"a": 5.683, "c": 5.229}, "sites": [["Zr", "6k", 0.33, 0, 0.2498], ["C", "1a", 0, 0, 0], ["O", "2d", "1/3", "2/3", 0.5]], "relaxed_in": "r²SCAN", "before_relaxation": {"source": "a calculated one, made by putting other elements into a structure from the Materials Project or the Crystallography Open Database and relaxing it with the learned potential PET-OMat", "space_group": "P-31m", "cell": {"a": 5.704, "c": 5.225}, "sites": [["Zr", "6k", 0.3292, 0, 0.2487], ["C", "1a", 0, 0, 0], ["O", "2d", "1/3", "2/3", 0.5]]}}, "notes_on_the_results": {"notes": ["Through its 1 C and 2 O, Zr shares an edge with 1 Zr, and corners with 13 Zr (Zr–C/O–Zr 88 to 180°).", "No lower state came from starting with parallel or opposed spins."]}, "run_times": {"relaxation_and_ground_state": ["r²SCAN single point, 9 runs (9 atoms): from 8 s (252 k-points, light settings) to 26 s (252 k-points, spin-polarised, light settings) on 4 vCPUs (AMD EPYC), summing to 2.3 min.", "r²SCAN single point, 8 runs (spin-polarised, light settings): from 8 s (18 atoms, 144 k-points) to 13 s (9 atoms, 252 k-points) on 16 vCPUs (AMD EPYC), summing to 81 s.", "r²SCAN relaxation (9 atoms, 7×7×7 k-mesh, 5 steps): 7 s on 16 vCPUs (AMD EPYC).", "r²SCAN single point with band energies (9 atoms, 392 k-points, bands at 216 k-points): 9 s on 16 vCPUs (AMD EPYC).", "Together these used 35 vCPU-minutes."]}}